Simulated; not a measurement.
{"formula": "NaCa2LaSe4", "space_group": "P2/m", "property": "relaxed structure and formation energy", "method": {"name": "r²SCAN+rVV10", "program": "dft"}, "notes": ["A learned potential took the relaxation's first steps, and DFT finished it. No distortion of lower symmetry was looked for, except any that an order of spins or orbitals brings, so the crystal may be unstable against one.", "The hull is built from a list of measured and predicted phases of these elements, in the same method. Most of those were relaxed by a learned potential and then loosely by DFT, which in a few left the potential's cell as it was.", "A label such as Ca1 counts that element's sites, in the structure's order.", "The formation energy is relative to bcc Na, fcc Ca, double hcp La and trigonal Se.", "Our list of phases has no other structure of this formula, so none was compared.", "The gap in r²SCAN+rVV10 is typically 20 to 30% too narrow, by our tests."], "structure": {"cell": {"a": 7.251, "b": 4.26, "c": 7.315, "beta": 108.8}, "sites": [["Na", "1a", 0, 0, 0], ["Ca", "1f", 0, 0.5, 0.5], ["Ca", "1g", 0.5, 0, 0.5], ["La", "1e", 0.5, 0.5, 0], ["Se", "2m", 0.2484, 0, 0.7461], ["Se", "2n", 0.2566, 0.5, 0.2578]], "relaxed_in": "r²SCAN+rVV10", "before_relaxation": {"source": "a calculated one from the Alexandria database", "space_group": "P2/m", "cell": {"a": 7.319, "b": 4.298, "c": 7.37, "beta": 108.69}, "sites": [["Na", "1a", 0, 0, 0], ["Ca", "1f", 0, 0.5, 0.5], ["Ca", "1g", 0.5, 0, 0.5], ["La", "1e", 0.5, 0.5, 0], ["Se", "2m", 0.2503, 0, 0.7474], ["Se", "2n", 0.2585, 0.5, 0.2582]]}}, "values": {"formation_energy_eV_per_atom": -2.154, "energy_above_hull_meV_per_atom": 21, "cohesive_energy_eV_per_atom": 4.73, "band_gap_eV": 1.73, "gap_is_direct": true, "least_direct_gap_eV": 1.73, "density_g_per_cm3": 4.33, "volume_Å3_per_atom": 26.74, "magnetic_order": "none", "dimensions_of_bonding": 3, "is_polar": false, "nearest_neighbours_Å": {"Ca–Se": 2.95, "La–Se": 2.97, "Na–Se": 2.97}, "neighbours": {"Na": "6 Se (2 at 2.97 and 4 at 3.05 Å) [NaSe₆ octahedron]", "Ca1": "6 Se (2 at 2.95 and 4 at 2.99 Å) [CaSe₆ octahedron]", "Ca2": "6 Se (2 at 2.95 and 4 at 2.96 Å) [CaSe₆ octahedron]", "La": "6 Se (2 at 2.97 and 4 at 3.02 Å) [LaSe₆ octahedron]", "Se1": "3 Ca (1 at 2.95 and 2 at 2.99 Å), 1 Na at 2.97 Å and 2 La at 3.02 Å", "Se2": "3 Ca (1 at 2.95 and 2 at 2.96 Å), 1 La at 2.97 Å and 2 Na at 3.05 Å"}, "lowest_mixture_of_other_formulas": [{"formula": "CaSe", "space_group": "Fm-3m", "share_of_atoms": 0.5, "formation_energy_eV_per_atom": -2.337, "structure_is_from": "the Materials Project"}, {"formula": "NaLaSe2", "space_group": "R-3m", "share_of_atoms": 0.5, "formation_energy_eV_per_atom": -2.013, "structure_is_from": "the Materials Project"}], "energy_above_that_mixture_meV_per_atom": 21}, "notes_on_the_results": {"notes": ["Through its 6 Se, Na shares edges with 2 Na, 6 Ca and 4 La, and corners with 6 Ca. Through its 6 Se, Ca1 shares edges with 4 Na, 6 Ca and 2 La, and corners with 6 La. Through its 6 Se, Ca2 shares edges with 2 Na, 6 Ca and 4 La, and corners with 6 Na. Through its 6 Se, La shares edges with 4 Na, 6 Ca and 2 La, and corners with 6 Ca.", "No moments survive from a start with parallel spins.", "The band gap is direct, at Γ."], "on_the_method": {"known_error": "On compounds with a large volume per atom in our tests, it missed measured formation enthalpies by 0.06 eV per atom and volumes by 1.7% on average. Its competing phases and elements may have used any of our builds. Put on one zero, their energies agreed within 0.13 meV per atom in nine of ten, but about one magnetic run in fifty ended in another state."}}, "run_times": {"relaxation_and_ground_state": ["The learned potential PET-MAD, first guess at the structure, which DFT may not use (8 atoms): 19 s on 4 vCPUs (AMD EPYC).", "r²SCAN+rVV10 single point, 2 runs (8 atoms): 13 s (48 k-points, spin-polarised) and 22 s (180 k-points) on 4 vCPUs (Intel Xeon).", "r²SCAN+rVV10 relaxation (8 atoms, 48 k-points, 5 steps): 21 s on 4 vCPUs (Intel Xeon).", "r²SCAN+rVV10 single point with band energies (8 atoms, 48 k-points, bands at 111 k-points): 9 s on 16 vCPUs (Intel Xeon).", "r²SCAN+rVV10 single point with band energies (8 atoms, 48 k-points, bands at 5 k-points): 9 s on 4 vCPUs (Intel Xeon).", "Together these used 8.0 vCPU-minutes."]}}